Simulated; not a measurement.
{"formula": "CdS2", "space_group": "Pa-3", "property": "point defect", "of": {"defect": "Se on S's site"}, "method": {"name": "r²SCAN supercell at one k-point, searched from several starting structures in PBEsol, corrected for its size, and set against HSE06's band edges", "program": "VASP 6.6.1, with our DFT code for the band edges and the permittivity, and pydefect 0.10.1 for the correction"}, "notes": ["An electron that might trap itself beside it wasn't sought. Only the nearest neighbours are listed, so longer bonds may be left out.", "The remaining notes are on the crystal's structure and ground state.", "The gap in r²SCAN is typically 20 to 30% too narrow, by our tests."], "caution": "Some of these results are doubtful; see the notes after them.", "values": {"host_band_gap_eV": 2.2, "stable_charges": [0], "further_charges_may_be_stable": true, "transition_levels": [], "formation_energy_with_fermi_level_at_valence_band_top_eV": {"0": 0.14}, "formation_energy_with_fermi_level_in_mid_gap_eV": 0.14, "growth_for_these_energies": {"favours_the_defect": "most", "chemical_potentials_from_elements_at_0_K_eV": {"Se": 0.0, "S": 0.0}, "in_equilibrium_with": ["the phases into which the crystal would decompose, in its place", "elemental S", "elemental Se"]}}, "structure": {"cell": {"a": 6.346}, "sites": [["Cd", "4a", 0, 0, 0], ["S", "8c", 0.4054, 0.4054, 0.4054]], "relaxed_in": "r²SCAN", "starting_structure": "a calculated one from the Materials Project"}, "ground_state": {"method": "r²SCAN", "program": "our DFT code", "energy_above_hull_meV_per_atom": 51, "magnetic_order": "none"}, "notes_on_the_results": {"notes": ["Charges from +2 to −2 were calculated, in a supercell of 48 atoms whose images lie 11.0 Å apart. There, at one mean-value k-point, away from Γ, VASP relaxed 16 defect structures with PBEsol, and then, with r²SCAN, the best at each charge that the defect held. A relaxation stops, often at its first step in the second functional, once it is predicted to gain under 4 meV more in the first or 8 meV in the second, and that gain is counted. One that runs out of steps may have up to 50 meV left. The size correction (after Kumagai and Oba) uses a static permittivity of 13.0.", "Aligned by the mean electrostatic potential, HSE06's valence-band top lies 0.39 eV below r²SCAN's, and its conduction-band bottom 0.21 eV above r²SCAN's, whose gap is 1.59 eV with the supercell's settings. Unless it is said below, a deep level stays put while those edges move, so its depth changes by that edge's shift.", "At a charge of 0, it has 1 S at 2.22 Å, where S had 1 S at 2.08 Å. At a charge of −2, it has 3 Cd at 2.62 Å, where S had 1 S at 2.08 Å and 3 Cd at 2.71 Å (of which 1 S is now 3.23 Å away), and one S atom has moved 1.1 Å away from the defect's site.", "These energies put the crystal 51 meV per atom above its competing phases of other formulas, so it is taken as level with them, which narrows the chemical potentials' range or fixes them.", "The following capture's numbers are only for information, and aren't settled, since the energy of one of its two charges isn't. At a charge of −2 the defect can capture a hole from the valence-band top, which frees 1.53 eV. The atoms then move, by 8.8 amu^½ Å in mass-weighted distance, and give 0.87 eV to phonons, so the emission peaks at 0.65 eV. Of that relaxation, 0.08 eV is the correction for the cell's size, mostly for the ions' polarisation beyond it. The motion and its forces are only those within the cell. By the forces that set off that motion, the phonons' mean energy is 9 meV, and so the Huang–Rhys factor is 100. That makes the band 0.20 eV wide at half its height in the cold, and 0.50 eV at 300 K. The two states' parabolas cross 0.12 eV up, which is the classical barrier to capture without light. Any error in HSE06's gap passes into these energies. This capture is at the level (−1/−2), 1.53 eV above the valence-band top and 0.67 eV below the conduction-band bottom. That isn't among the levels above, since the state at a charge of −1 misses being stable by 0.09 eV where it comes nearest. In that state, with one unpaired electron and 88% of the atoms' spin on one Se and one S, it has 3 Cd at 2.66 Å and 1 S at 2.69 Å, where S had 1 S at 2.08 Å and 3 Cd at 2.71 Å.", "At a charge of −2, but for the move of the conduction-band bottom to HSE06's, electrons are bound hardly more deeply than in the perfect crystal, if at all, and may lie on the host. So that charge isn't counted. Whether a charge more negative than 0 is stable isn't known, since that turns on an energy that this method can't give.", "These numbers aren't settled, and are only for information. With the Fermi level at the valence-band top, the formation energy came out at 1.85 eV at a charge of −1 and 3.38 eV at −2. Counted from the valence-band top, the runs put the level (0/−2) at 1.62 eV.", "No growth is in equilibrium with so unstable a crystal. Its own atoms' chemical potentials are on average 0.05 eV higher than those that are used, and one element's may be many times that, which would shift the formation energies, but not the levels."], "on_the_method": {"known_error": "This sort of defect wasn't checked systematically, but donors' levels deeper than 0.1 eV were 0.4 eV from measured ones on average, and anion vacancies' 0.6 eV; formation energies were 0.5 eV off for Schottky and Frenkel pairs, nearly all in halides, and a like calculation of neutral oxygen vacancies was 0.8 eV off."}}, "run_times": {"this_property": ["Our DFT code, r²SCAN single point (12 atoms, 54 k-points): 6 s on 4 vCPUs (Intel Xeon).", "Our DFT code, HSE06 single point with band energies (12 atoms, 54 k-points, bands at 2 k-points): 40 s on 16 vCPUs (AMD EPYC).", "Our DFT code, r²SCAN single point with band energies (12 atoms, 5×5×5 k-mesh, bands at 4 k-points): 6 s on 4 vCPUs (AMD EPYC).", "Our DFT code, r²SCAN DFPT Γ-point phonons, permittivity and Born charges with their ground state (12 atoms, 54 k-points, further k-points of its own for the field's response): 17 s on 16 vCPUs (AMD EPYC).", "pydefect, finite-size charge corrections, 16 runs: 2 to 3 s each on 4 vCPUs (AMD EPYC), summing to 45 s.", "Its runs, timed or not, include those on the perfect crystal, and any on an element, but not those behind its hull of competing phases."]}}